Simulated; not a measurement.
{"material": "amorphous Zr₆₈Ta₂₂Al₁₀ oxide", "family": "amorphous high-κ oxides", "design": {"base": "Zr", "second": "Al", "second_percent": 10, "third": "Ta", "third_percent": 22, "fourth": null, "fourth_percent": 0, "nitrogen": 0}, "nominal_atomic_percent": {"Al": 3.27, "O": 67.32, "Ta": 7.19, "Zr": 22.22}, "method": "One cell of this glass, which learned potentials quenched from the melt and DFT then relaxed. One cell's values scatter about the glass's. Springs kept the hot anions from pairing. So fast a quench leaves more disorder than a real glass has, and the composition may really crystallise or unmix. VASP then calculated the cells in r²SCAN+rVV10 at one k-point, without spin. A cell counts as relaxed if no force is over 0.15 eV/Å. A learned potential proposes how the ions follow a strain or a field, and directions in which it slides are pinned. That can leave one cell's modulus a fifth too high. The moduli are Voigt's averages, an upper bound. Neighbours are counted within 1.32 times the cation's usual distance to its three nearest anions, and their means are over the cations. The mean bond length averages each kind of bond's median. The formation energy is from the elements' crystals and molecules, whose runs had their own cutoff and k-meshes, with no correction. The electrons' responses are plain r²SCAN's. The spectrum is of independent electrons on a finer mesh, with the empty bands raised by HSE06's shift. Tauc's line is fitted where α is 30,000 to 200,000 per cm, and no gap is given where it ends well below the cells' lowest transitions. The index is at 633 nm, from ε∞ in a finite field, with that spectrum's dispersion.", "check_against_measurements": {"summary": "Against measurements on dense films and bulk glasses of oxides and oxynitrides, this method's mean error, and its root-mean-square error in a change, were: density 1% low and 5% (45 cases); Young's modulus 18% low and 21% (29 cases); index 1% high and 3% (34 cases); dielectric constant κ 3% low and 37% (76 cases); Tauc gap 13% low and 23% (31 cases, and 1 with no value). Over amorphous materials of all sorts, they were 1% high and 2% for 50 bond lengths, and 1% high and 13% for 53 coordination numbers. No formation energy or thermal conductivity was compared.", "properties": {"density": {"bar": "met", "least_change_taken_as_resolved": "12%"}, "Young's modulus": {"bar": "missed, with an error in a change of 21% (23% among films), against a bar of 11% and 64% for predicting no change", "least_change_taken_as_resolved": "26%"}, "refractive index": {"bar": "missed, with an error in a change of 4.1% among films, against a bar of 3.5% and 19% for predicting no change", "least_change_taken_as_resolved": "7%"}, "dielectric constant κ": {"bar": "missed, with an error in a change of 37% (45% among films), against a bar of 15% and 90% for predicting no change", "least_change_taken_as_resolved": "57%"}, "Tauc gap": {"bar": "missed, with an error in a change of 23%, against a bar of 9% and 39% for predicting no change", "least_change_taken_as_resolved": "26%"}, "mean bond length": {"bar": "missed, with an error in a change of 2.7% among films, against a bar of 2% and 22% for predicting no change", "least_change_taken_as_resolved": "4%"}, "mean coordination number": {"bar": "missed, with an error in a change of 13% (15% among films), against a bar of 10% and 69% for predicting no change", "least_change_taken_as_resolved": "17%"}}}, "known_limit": "In the comparison with measurements, five of nine films with much La or Zr had a calculated κ of 1.6 to 1.8 times the measured one, though two of LaLuO₃ had a third too little. So a rise in κ that comes from adding either may not be real.", "atoms_in_the_cell": {"Al": 3, "O": 66, "Ta": 7, "Zr": 22}, "density_g_per_cm3": 5.967, "youngs_modulus_gpa": 125.996, "mean_coordination": 6.156, "mean_bond_length_angstrom": 2.066, "formation_energy_ev_per_atom": -3.482, "static_dielectric_constant": 21.101, "refractive_index": 2.145, "tauc_gap_ev": 4.856, "bulk_modulus_gpa": 114.005, "shear_modulus_gpa": 47.878, "electronic_dielectric_constant": 4.439, "hse06_gap_between_levels_at_gamma_ev": 4.759, "failures": [], "structure_from_the_learned_potential": {"cubic_cell_side_angstrom": 10.704, "positions_angstrom": {"Al": [[0.854, 9.239, 10.015], [6.77, 9.594, 2.71], [3.466, 0.497, 9.47]], "O": [[9.548, 3.797, 3.559], [9.06, 7.057, 8.163], [0.503, 8.442, 0.879], [2.57, 4.936, 0.155], [7.004, 8.596, 9.302], [9.412, 0.836, 4.341], [3.093, 8.45, 1.721], [7.313, 9.749, 4.394], [3.642, 5.926, 2.113], [0.888, 2.124, 4.779], [2.141, 7.826, 9.87], [3.919, 5.076, 4.694], [1.513, 8.894, 4.159], [6.691, 0.48, 1.949], [7.435, 8.97, 6.848], [4.794, 3.822, 10.009], [1.699, 4.67, 8.037], [6.717, 2.062, 4.479], [5.184, 1.184, 8.596], [9.757, 9.961, 6.452], [5.431, 3.496, 6.801], [3.994, 1.825, 4.63], [8.502, 9.364, 2.091], [0.405, 8.948, 8.291], [6.549, 4.662, 3.861], [10.487, 1.661, 8.009], [3.916, 1.45, 0.221], [9.775, 4.132, 8.836], [8.714, 6.143, 2.804], [4.739, 6.723, 9.909], [7.025, 3.241, 8.804], [7.958, 0.411, 8.025], [4.154, 5.903, 7.569], [6.563, 7.207, 4.905], [4.949, 8.631, 7.245], [0.601, 6.535, 2.542], [1.113, 2.651, 10.321], [6.104, 3.029, 1.46], [1.912, 10.471, 6.227], [6.019, 5.539, 1.497], [8.566, 7.266, 0.24], [10.017, 7.399, 5.308], [7.071, 5.816, 9.611], [4.13, 7.945, 4.353], [1.89, 10.655, 10.249], [2.72, 0.411, 2.666], [1.278, 2.871, 2.45], [2.87, 1.383, 8.02], [6.904, 5.514, 6.977], [3.88, 3.193, 2.416], [8.649, 4.557, 0.491], [4.977, 10.185, 3.63], [0.159, 5.914, 10.457], [4.287, 9.618, 9.292], [6.625, 0.064, 10.203], [8.832, 5.134, 5.571], [8.666, 2.204, 2.053], [2.689, 3.149, 6.25], [8.319, 2.419, 6.52], [1.308, 4.895, 4.813], [5.807, 0.207, 6.405], [9.711, 10.012, 10.149], [2.156, 7.358, 6.806], [8.409, 1.857, 10.239], [6.08, 8.085, 2.061], [10.673, 0.735, 1.724]], "Ta": [[1.098, 4.366, 9.72], [3.089, 9.359, 3.287], [8.984, 5.718, 9.738], [4.445, 4.452, 1.083], [8.783, 2.343, 8.443], [10.282, 2.013, 3.198], [6.067, 10.046, 8.379]], "Zr": [[1.968, 1.377, 1.062], [4.412, 1.845, 6.674], [1.28, 1.548, 6.711], [6.132, 1.999, 10.299], [8.717, 0.4, 0.938], [6.382, 7.398, 0.156], [2.656, 5.403, 6.316], [5.664, 4.921, 8.468], [9.092, 9.253, 8.365], [7.16, 3.876, 5.637], [7.875, 4.176, 2.241], [5.217, 6.28, 3.561], [8.16, 6.951, 6.261], [8.08, 0.336, 5.758], [10.274, 5.656, 4.163], [1.972, 6.876, 1.046], [2.555, 3.271, 4.099], [0.791, 8.829, 6.125], [3.579, 7.711, 8.493], [5.634, 8.982, 5.371], [5.392, 1.619, 3.097], [9.621, 7.725, 1.849]]}}, "structure_relaxed_by_dft": {"cubic_cell_side_angstrom": 10.707, "positions_angstrom": {"Al": [[0.857, 9.247, 10.026], [6.759, 9.627, 2.687], [3.445, 0.51, 9.453]], "O": [[9.533, 3.795, 3.607], [9.049, 7.064, 8.178], [0.487, 8.435, 0.875], [2.571, 4.945, 0.129], [7.007, 8.579, 9.27], [9.421, 0.837, 4.346], [3.069, 8.477, 1.718], [7.32, 9.752, 4.377], [3.637, 5.933, 2.101], [0.915, 2.131, 4.789], [2.15, 7.839, 9.878], [3.916, 5.076, 4.676], [1.524, 8.919, 4.175], [6.714, 0.519, 1.915], [7.459, 8.995, 6.82], [4.792, 3.811, 10.01], [1.654, 4.651, 8.022], [6.763, 2.063, 4.458], [5.173, 1.19, 8.578], [9.778, 9.987, 6.475], [5.459, 3.49, 6.784], [4.027, 1.848, 4.626], [8.491, 9.378, 2.074], [0.405, 8.928, 8.305], [6.541, 4.66, 3.863], [10.479, 1.64, 8.054], [3.938, 1.428, 0.212], [9.734, 4.11, 8.851], [8.715, 6.144, 2.817], [4.733, 6.751, 9.937], [7.015, 3.21, 8.825], [7.931, 0.404, 8.036], [4.141, 5.859, 7.594], [6.557, 7.198, 4.908], [5.007, 8.554, 7.234], [0.594, 6.532, 2.537], [1.078, 2.649, 10.367], [6.102, 3.048, 1.462], [1.925, 10.482, 6.268], [6.028, 5.552, 1.5], [8.572, 7.266, 0.24], [10.034, 7.404, 5.324], [7.067, 5.801, 9.626], [4.139, 7.967, 4.332], [1.892, 10.67, 10.269], [2.741, 0.448, 2.689], [1.277, 2.894, 2.46], [2.841, 1.441, 8.047], [6.934, 5.511, 6.999], [3.851, 3.185, 2.368], [8.666, 4.583, 0.51], [5.002, 10.207, 3.587], [0.157, 5.917, 10.427], [4.222, 9.64, 9.18], [6.512, 10.704, 10.199], [8.837, 5.151, 5.576], [8.716, 2.222, 2.044], [2.71, 3.153, 6.251], [8.331, 2.412, 6.538], [1.314, 4.887, 4.815], [5.784, 0.193, 6.396], [9.726, 10.03, 10.149], [2.177, 7.362, 6.814], [8.353, 1.798, 10.259], [6.083, 8.104, 2.056], [0.01, 0.73, 1.766]], "Ta": [[1.084, 4.357, 9.724], [3.095, 9.38, 3.287], [8.98, 5.727, 9.725], [4.448, 4.464, 1.066], [8.759, 2.312, 8.469], [10.31, 2.036, 3.229], [6.054, 10.032, 8.358]], "Zr": [[1.995, 1.405, 1.075], [4.402, 1.855, 6.681], [1.259, 1.552, 6.736], [6.102, 1.937, 10.334], [8.791, 0.411, 0.978], [6.396, 7.406, 0.155], [2.653, 5.385, 6.326], [5.681, 4.886, 8.465], [9.1, 9.261, 8.373], [7.189, 3.868, 5.631], [7.88, 4.174, 2.238], [5.225, 6.283, 3.552], [8.155, 6.958, 6.263], [8.088, 0.329, 5.754], [10.289, 5.659, 4.172], [1.973, 6.881, 1.031], [2.579, 3.281, 4.095], [0.796, 8.823, 6.136], [3.578, 7.702, 8.482], [5.643, 8.988, 5.363], [5.411, 1.641, 3.09], [9.615, 7.726, 1.868]]}}, "run_times": ["melt and quench on the learned potential PET-MAD-S 1.6 (with VASP's single points, to correct its pressure), 6 runs (98 to 104 atoms): 6,258 to 6,857 s each on 4 vCPUs (AMD EPYC).", "r²SCAN+rVV10 relaxation in VASP, 6 runs (98 to 104 atoms): 348 to 903 s each on 16 vCPUs (AMD EPYC, Intel Xeon).", "r²SCAN response to a field in VASP, 4 runs (98 atoms): 909 to 2,154 s each on 16 vCPUs (AMD EPYC, Intel Xeon).", "r²SCAN+rVV10 force constants in VASP, 4 runs (98 atoms): 414 to 768 s each on 16 vCPUs (AMD EPYC).", "r²SCAN+rVV10 elastic constants in VASP, 5 runs (98 to 104 atoms): 974 to 1,705 s each on 16 vCPUs (AMD EPYC, Intel Xeon).", "HSE06 levels in VASP, 4 runs (98 atoms): 174 to 329 s each on 16 vCPUs (AMD EPYC, Intel Xeon).", "r²SCAN optical spectrum in VASP, 4 runs (98 atoms): 671 to 887 s each on 16 vCPUs (AMD EPYC, Intel Xeon).", "r²SCAN+rVV10 elastic constants in VASP, with no result: 906 s on 16 vCPUs (AMD EPYC)."]}